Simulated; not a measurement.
{"material": "amorphous C₆₇Si₂₂H₁₁ at 2.117 g/cm³", "nominal_atomic_percent": {"C": 67.0, "H": 11.0, "Si": 22.0}, "how_its_cells_were_made": "Learned potentials (NEPs) cooled 6 melts of about 109 atoms (starting temperature 3700 to 4000 K) at 34 to 130 K/ps, at the stated density. Of several coolings of each, the amorphous one of lowest energy was annealed by the learned potential PET-MAD. The amorphous ones were 5 from NEP89. VASP, in r²SCAN+rVV10 without spin, then relaxed each glass's atoms at 0 K. Springs hindered gas molecules from forming while it was hot. The density is an input. So fast a quench leaves far more dangling bonds than a real film has, and the composition may really crystallise or unmix.", "remarks": ["Some of these results are doubtful; see the notes after them."], "cell": "Number 2 of 5. One cell's values scatter about the glass's.", "atoms_in_the_cell": {"C": 73, "H": 12, "Si": 24}, "structure": {"method": "A learned potential's quench, last relaxed in r²SCAN+rVV10 by our DFT code.", "cubic_cell_side_angstrom": 10.703, "positions_angstrom": {"C": [[1.72, 5.48, 7.78], [9.92, 6.49, 8.35], [4.66, 9.91, 4.91], [4.27, 0.45, 1.34], [4.05, 2.84, 6.52], [7.56, 3.76, 9.13], [2.18, 7.24, 2.09], [5.14, 7.85, 4.05], [9.71, 1.45, 3.98], [3.65, 2.92, 5.17], [1.19, 3.68, 0.22], [9.97, 0.06, 3.92], [7.48, 1.46, 5.74], [0.59, 8.9, 2.97], [2.11, 6.66, 5.84], [4.76, 10.05, 3.49], [2.41, 6.7, 3.41], [5.72, 5.3, 5.43], [3.18, 3.53, 7.59], [9.9, 5.02, 10.43], [2.8, 4.83, 7.2], [10.01, 4.98, 4.64], [8.58, 6.92, 8.48], [5.74, 5.93, 1.96], [2.67, 3.1, 8.87], [0.57, 4.12, 4.15], [7.34, 1.57, 1.75], [3.81, 1.5, 0.56], [5.82, 7.16, 1.13], [3.63, 9.23, 9.62], [1.08, 4.99, 8.91], [9.5, 2.2, 2.79], [7.52, 6.09, 9.15], [10.16, 8.12, 6.5], [10.61, 8.81, 5.31], [1.08, 8.58, 4.41], [3.15, 5.58, 5.98], [8.96, 8.72, 6.89], [1.86, 7.28, 4.55], [1.7, 3.06, 1.39], [1.72, 9.23, 0.75], [3.34, 5.52, 3.39], [9.44, 0.62, 0.92], [1.0, 10.43, 0.52], [9.75, 9.87, 5.04], [5.09, 8.72, 2.96], [10.64, 0.05, 1.43], [4.68, 5.9, 6.14], [2.8, 7.24, 10.49], [6.72, 2.55, 6.59], [7.3, 4.84, 8.29], [8.71, 1.45, 1.75], [9.58, 1.99, 7.38], [2.77, 6.56, 1.0], [1.26, 6.55, 6.96], [0.06, 0.81, 9.22], [10.69, 7.08, 7.27], [5.32, 8.39, 1.57], [9.06, 4.2, 5.64], [4.5, 0.51, 2.78], [10.51, 5.5, 9.24], [1.5, 8.46, 1.92], [8.71, 9.91, 6.08], [4.86, 8.59, 5.27], [10.64, 4.24, 0.6], [2.57, 8.62, 10.49], [0.0, 1.48, 7.95], [8.15, 8.06, 7.81], [1.71, 3.91, 9.58], [1.17, 0.55, 10.0], [5.3, 2.26, 7.01], [7.83, 0.19, 6.48], [10.66, 10.21, 2.79]], "H": [[8.44, 8.78, 2.44], [10.39, 5.84, 5.21], [7.98, 6.65, 4.45], [6.99, 1.21, 4.79], [9.55, 4.35, 6.61], [4.41, 0.03, 5.57], [9.53, 9.18, 9.96], [0.92, 1.44, 7.35], [6.76, 0.91, 1.11], [0.48, 3.15, 4.66], [9.9, 7.66, 0.9], [1.81, 9.38, 4.64]], "Si": [[6.67, 2.79, 2.9], [9.18, 2.31, 5.56], [5.1, 0.92, 8.19], [3.49, 2.98, 1.6], [2.88, 1.38, 9.62], [5.13, 6.05, 3.8], [4.45, 2.24, 3.59], [7.28, 4.86, 2.01], [4.78, 7.67, 6.89], [3.92, 5.23, 1.61], [4.0, 7.39, 9.09], [9.62, 7.88, 2.35], [9.24, 10.64, 9.9], [6.48, 8.63, 8.33], [3.27, 10.29, 8.06], [7.33, 0.08, 8.38], [6.13, 7.07, 9.97], [7.87, 2.32, 8.12], [8.09, 4.86, 10.52], [2.53, 4.36, 4.6], [4.63, 9.62, 0.43], [7.18, 4.47, 6.31], [8.86, 5.96, 3.46], [0.15, 3.44, 2.37]]}}, "density": {"method": "It's an input.", "g_per_cm3": 2.12}, "pressure": {"method": "The static pressure at that density, in r²SCAN+rVV10 by our DFT code.", "known_error": "It was within 1.5 GPa of VASP's in 19 films. It depends on the quench, and isn't a prediction of a deposited film's stress.", "gpa": -0.4}, "thermal_conductivity": {"method": "Calculated by the harmonic theory of Allen and Feldman, in r²SCAN+rVV10 without spin, by our plane-wave PAW DFT code. That relaxed the cell's atoms again at its volume, to 0.003 eV/Å, and found its force constants by perturbation theory, at 500 eV and the k-point (¼, ¼, ¼). They were interpolated to 4×4×4 wavevectors. The long-ranged forces of the Born charges are left out in this cell, where the filled and empty levels at that k-point, which may be a defect's, lie within 0.5 eV, and the levels there are smeared by 0.05 eV. A mode's diffusivity sums its couplings to the others by the heat flux, and we gave that sum's delta function a Gaussian's standard deviation of 2 meV, which is four spacings of the lower half of the modes. The modes have Bose–Einstein statistics, and the structure is frozen at every temperature. Anharmonicity, the long free paths of sound waves, any electrons' heat and a film's interfaces are left out.", "known_error": "It failed its check, and can read far too low. For 17 films of silicon nitride, silicon and carbon at room temperature, it gave a median 0.7 of the measured value, and 0.4 to 1.0 for eight in ten. It told them apart no better than one constant does. Hydrogenated silicon came out at a third of the measured value, and a bulk diamond-like carbon at under a tenth. Three carbon films read 0.8 to 1.5 at room temperature, and 0.4 to 0.9 at 100 K.", "cautions": ["Some of these results are doubtful; see the notes after them."], "at_300_k_w_per_m_k": 0.97, "along_x_y_and_z_at_300_k_w_per_m_k": [0.768, 0.964, 1.18], "by_temperature_w_per_m_k": {"100 K": 0.388, "150 K": 0.604, "200 K": 0.767, "250 K": 0.884, "300 K": 0.97, "400 K": 1.08, "500 K": 1.15, "600 K": 1.19}, "notes_on_the_results": {"cautions": ["In this cell, halving or doubling the Gaussian changes the value at 100 K by 10%."]}}, "notes_on_the_results": {"remarks": ["1 of the 6 melts ended with crystallites or stacked layers, and is left out."]}, "run_times": ["r²SCAN+rVV10 relaxation, perturbation theory and Allen–Feldman sums in our DFT code (109 atoms): 539 s on 16 vCPUs (AMD EPYC)."]}